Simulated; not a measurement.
{"formula": "C2H7CeO8S", "space_group": "P-1", "property": "lattice thermal conductivity", "of": {"temperature_K": 300}, "method": {"name": "the phonons' Boltzmann equation with three-phonon, four-phonon and isotope scattering but none by spins, and wave-like tunnelling between branches, on forces from r²SCAN+rVV10", "program": "The DFT code, phono3py 4.13 and FourPhonon 1.3, with our own scripts for the force constants", "known_error": "In our tests near 300 K, some in PBEsol, crystals that were too anharmonic for this method or had imaginary modes came out at 0.3 to 4 times the measured value."}, "notes": ["The forces are those of the ferromagnetic state that was calculated, at 0 K. Heat that the spins carry is left out, and so is their scattering of phonons. That scattering would lower the lattice's part, above all where the spins are disordered. In our test at 300 K, MnF₂, MnO and MnTe, and NiO and Fe₂O₃ with a U, came out at 0.7 to 1.4 times their measured conductivities, but Cr₂O₃ at 3.4 times.", "An element's sites are numbered in the order in which the structure lists them.", "Wavevectors q are in the reciprocal axes of the conventional cell.", "The remaining notes are on the crystal's structure and ground state.", "r²SCAN leaves the 4f electron of trivalent Ce at the Fermi level, which can make an insulator a metal. A partly filled 4f shell has several states in r²SCAN, and a calculation can end in one that is up to 0.1 eV per atom above the lowest.", "r²SCAN+rVV10 can choose the wrong magnetic order, or give one to a crystal that really has none."], "caution": "Some of these results are doubtful; see the notes after them.", "values": {"conductivity_W_per_m_K": null}, "structure": {"cell": {"a": 6.809, "b": 6.959, "c": 8.677, "alpha": 111.6, "beta": 89.48, "gamma": 107.33}, "sites": [["Ce", "2i", 0.1216, 0.3542, 0.1343], ["H", "2i", 0.0724, 0.9805, 0.7046], ["H", "2i", 0.1117, 0.1992, 0.43], ["H", "2i", 0.1803, 0.6927, 0.5103], ["H", "2i", 0.4042, 0.6893, 0.4542], ["H", "2i", 0.437, 0.958, 0.3378], ["H", "2i", 0.4211, 0.0571, 0.8339], ["H", "2i", 0.5001, 0.1769, 0.2633], ["C", "2i", 0.2643, 0.886, 0.1116], ["C", "2i", 0.4566, 0.0021, 0.2292], ["O", "2i", -0.0004, 0.1769, 0.3475], ["O", "2i", 0.1617, 0.5207, 0.7298], ["O", "2i", 0.1762, 0.6847, 0.0767], ["O", "2i", 0.1869, 0.9833, 0.0418], ["O", "2i", 0.2059, 0.2576, 0.8375], ["O", "2i", 0.2561, 0.635, 0.4175], ["O", "2i", 0.3168, 0.2504, 0.5709], ["O", "2i", 0.4966, 0.4553, 0.1739], ["S", "2i", 0.2972, 0.3945, 0.7407]], "relaxed_in": "r²SCAN+rVV10", "starting_structure": "a measured one from the Crystallography Open Database"}, "ground_state": {"method": "r²SCAN+rVV10", "program": "dft", "energy_above_hull_meV_per_atom": 34, "magnetic_order": "ferromagnetic", "kind_of_order_is_decided_in_this_method": false}, "notes_on_the_results": {"notes": ["The conductivity isn't settled, since the calculation gives its phonons a mean width of 73.5% of their frequencies, counting none as over 100%, which is too wide for the method, whose limit is 8%. That width may be the method's error, since the crystal has stiff bonds, with phonons up to 3586 cm⁻¹, and where such bonds swing, as in a molecular ion, this method can overstate four-phonon scattering. Without four-phonon scattering, whose calculated rates are unsure once they are so high, the mean width would be 3.8%. The fitted force constants give no imaginary phonon.", "Much of the heat would pass by tunnelling between modes, which this method overestimates in a crystal of weakly bound layers, chains or molecules. The solution itself came to 1.69 W/(m K), as a mean over directions. That and the figures below may be far off, and count as no values. In our tests, crystals that were too anharmonic mostly came out at 0.4 to 0.9 times their measured conductivities, but CuI at 4 times. The force constants were fitted to the forces in 142 randomly displaced supercells, with Born charges found by perturbation theory with PBEsol+U, on the crystal as relaxed in that, with a U of 4 eV on Ce.", "By direction, the solution came to 1.74 W/(m K) along a, 1.77 along b and 1.60 along c, and its principal values are 1.45, 1.66 and 1.97. The lowest lies 41° from the normal to a and b. The lowest isn't settled, since much of it is tunnelling between modes, which this method overestimates across weakly bound layers or chains.", "The heat capacity is 2.22 MJ/(m³ K). In displacements as large as classical thermal motion's, the cubic forces are 15% of the harmonic ones. The strongest bonds set that figure, which says little of a loosely held atom. Over all the modes, most of which carry little heat, the phonons' widths are on average 73.5% of their frequencies, and would be 3.8% without four-phonon scattering. Four-phonon collisions make 85% of the scattering of those that carry the heat.", "Half of the heat is carried by phonons below 55 cm⁻¹, and nine tenths below 1099, in a spectrum that reaches 3586 and whose widest gap runs from 1630 to 3053. Half is carried by free paths of over 0.55 nm, in modes that hold 0.47% of the heat capacity. Half is carried by phonons that are faster than 2.4 km/s, and half by those that live longer than 0.24 ps. These medians follow whichever modes still carry the heat, so more scattering can raise them.", "By frequency, in steps of 200 cm⁻¹ from zero, the shares of the heat are 69, 12, 3, 2, 1 and 13%, with 1% above 1200. By branch, counted from the lowest at each wavevector, the first 6 carry 16, 32, 18, 0, 0 and 0%, and the other 108 together 33%.", "These are the 8 modes with the largest shares of the heat on this mesh of 125 wavevectors, each with its number of equivalent wavevectors, its frequency, speed and lifetime, and their joint share: branch 3 at q = (1/5, 0, 0), ×2, 55 cm⁻¹, 4.5 km/s, 0.29 ps, 10.2%; branch 2 at q = (1/5, 0, 0), ×2, 30 cm⁻¹, 2.8 km/s, 0.39 ps, 5.7%; branch 1 at q = (0, 0, 1/5), ×2, 17 cm⁻¹, 1.9 km/s, 0.78 ps, 4.0%; branch 2 at q = (1/5, 0, 1/5), ×2, 36 cm⁻¹, 2.4 km/s, 0.48 ps, 3.9%; branch 1 at q = (0, 1/5, −1/5), ×2, 27 cm⁻¹, 3.0 km/s, 0.24 ps, 3.7%; branch 1 at q = (1/5, 0, 0), ×2, 27 cm⁻¹, 2.7 km/s, 0.27 ps, 3.5%; branch 2 at q = (1/5, −1/5, 0), ×2, 41 cm⁻¹, 3.4 km/s, 0.16 ps, 3.3%; branch 3 at q = (0, 0, 1/5), ×2, 36 cm⁻¹, 3.9 km/s, 0.16 ps, 3.3%. The modes nearest Γ also stand for the longer waves that the mesh misses, so their shares, and those of the lowest frequencies, depend on the mesh. The four-phonon rates are sampled at random, so the lifetime and share of a mode that is scattered mostly that way can be far off.", "It would be 50% higher without four-phonon scattering, the same with one isotope of each element, and the same by relaxation times. Tunnelling between modes gives 99% of it, or 1.7 W/(m K), which is left out of the shares of the heat above. In grains of 100 nm, whose walls scatter every phonon, it is 1.69 W/(m K), or 100% as much. That includes 1.7 W/(m K) of tunnelling, which was calculated again with the walls' scattering added to the modes' widths. Of the heat in those grains, tunnelling aside, half is carried below 55 cm⁻¹ and nine tenths below 1099, and the lowest three branches carry 66%. Tunnelling isn't calculated again for the mean values without four-phonon scattering and with one isotope of each element, but is held at 1.7 W/(m K).", "By the fitted force constants, the lowest optical mode at Γ is 79 cm⁻¹, with 50% of its kinetic energy on O (18% on O7 and 12% on O2), 29% on Ce and 15% on S; and the lowest mode of the waves that double the cell, at q = (0, 0, 1/2), is 31 cm⁻¹, moving the atoms mostly along b, with 45% of its kinetic energy on Ce and 34% on O. Under 40 cm⁻¹ the fit can be off by tens of cm⁻¹, and can hide a weak instability. A mode can be low because its atoms are heavy, so these shares needn't show which atom is held most loosely.", "At 300 K its phonons are strongly damped. Heat then also shifts their frequencies, which is left out, and can change the value by a third or more. The widths and the four-phonon share may be too high, and the conductivity too low, since the crystal has stiff bonds, with phonons up to 3586 cm⁻¹, and where such bonds swing, as in a molecular ion, this method can overstate four-phonon scattering. Hydrogen's zero-point motion is large, and its effect on the force constants is left out. In our test, r²SCAN gave LiH 1.5 times its measured conductivity, and NaH 3 times a pressed pellet's.", "Its stability wasn't tested further by a spectrum from frozen waves.", "The remaining notes are on the crystal's structure and ground state.", "The magnetic order is undecided, since the lowest states are too close to rank with confidence.", "The magnetic order is in doubt, since the runs that ranked the orders may have filled the orbitals differently.", "Beside the open 4f shell of trivalent Ce, the gap in r²SCAN+rVV10 usually opens at the 4f levels, and one of this size was typically a third of HSE06's in our tests."]}, "run_times": {"this_property": ["Drawing of randomly displaced supercells: 11 s on 4 vCPUs (AMD EPYC).", "r²SCAN+rVV10 single point, 146 runs (spin-polarised): from 20 s (114 atoms, 4 k-points) to 5.8 min (190 atoms, 6 k-points) on 16 vCPUs, summing to 4.4 h.", "PBEsol+U single point, 2 runs (38 atoms, 36 k-points, spin-polarised): 12 to 42 s each on 16 vCPUs.", "PBEsol+U search for the lowest filling of the orbitals (38 atoms, 12 k-points, spin-polarised, light settings): 2.3 min on 4 vCPUs (Intel Xeon).", "PBEsol+U relaxation, 2 runs (38 atoms, spin-polarised): 1.8 min (120 k-points, 2 steps) and 2.9 min (36 k-points, 19 steps) on 16 vCPUs (AMD EPYC).", "PBEsol+U single point with band energies, 3 runs (38 atoms, 120 k-points, spin-polarised): from 30 s (bands at 15 k-points) to 2.2 min (bands at 106 k-points) on 16 vCPUs, summing to 3.3 min.", "PBEsol+U DFPT permittivity and Born charges with their ground state (38 atoms, 36 k-points, spin-polarised): 4.6 min on 16 vCPUs (AMD EPYC).", "phono3py and FourPhonon, phonon Boltzmann transport with three-phonon scattering and randomly sampled four-phonon processes, after a fit of force constants to given forces (38 atoms, 125 three-phonon q-points): 37 min on 32 vCPUs (AMD EPYC).", "Together these used 95 vCPU-hours."]}}